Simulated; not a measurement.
{"formula": "Fe7Ti5O18", "space_group": "P1", "property": "band gap", "method": {"name": "HSE06, without phonons or spin–orbit coupling", "program": "dft", "known_error": "In our tests on 44 magnetic insulators of 3d metals, HSE06 missed the measured gap, mostly an edge of absorption, by 0.7 eV on average, and was usually too wide."}, "notes": ["The least direct gap is taken within one spin.", "Coordinates of k are in the reciprocal axes of the conventional cell.", "The remaining notes are on the crystal's structure and ground state.", "r²SCAN+U can choose the wrong magnetic order, or give one to a crystal that really has none."], "values": {"band_gap_eV": 1.44, "gap_type": "indirect, but nearly direct", "valence_top_at": "zone-boundary point k = (0.5, 0.5, −0.5)", "conduction_bottom_at": "zone-boundary point k = (0, 0.5, 0)", "least_direct_gap_eV": 1.45, "least_direct_gap_at": "zone-boundary point k = (0.5, 0.5, −0.5)", "sizes_of_the_largest_moments_within_atomic_spheres_μB": {"Fe": 3.98, "O": 0.12}}, "structure": {"cell": {"a": 5.544, "b": 7.494, "c": 8.835, "alpha": 112.75, "beta": 105.99, "gamma": 96.18}, "sites": [["Fe", "1a", 0, 0, 0], ["Fe", "1a", -0.0015, 0.5089, 0.0079], ["Fe", "1a", 0.2341, 0.8812, 0.3364], ["Fe", "1a", 0.3256, 0.833, 0.6626], ["Fe", "1a", 0.5762, 0.2083, 0.0042], ["Fe", "1a", 0.6563, 0.1744, 0.3355], ["Fe", "1a", 0.9024, 0.5516, 0.6688], ["Ti", "1a", 0.2337, 0.3718, 0.3346], ["Ti", "1a", 0.3235, 0.3404, 0.673], ["Ti", "1a", 0.5821, 0.7189, 0.0042], ["Ti", "1a", 0.6517, 0.6736, 0.3346], ["Ti", "1a", 0.9083, 0.0499, 0.6703], ["O", "1a", -0.0145, 0.3146, 0.1146], ["O", "1a", 0.0065, 0.3274, 0.7558], ["O", "1a", 0.0247, 0.3436, 0.46], ["O", "1a", 0.2208, 0.0431, 0.8725], ["O", "1a", 0.2103, 0.0631, 0.5786], ["O", "1a", 0.2525, 0.0857, 0.2309], ["O", "1a", 0.3331, 0.6388, 0.7851], ["O", "1a", 0.3482, 0.6535, 0.428], ["O", "1a", 0.3783, 0.6852, 0.1357], ["O", "1a", 0.5487, 0.3905, 0.232], ["O", "1a", 0.5215, 0.374, 0.5417], ["O", "1a", 0.5628, 0.3994, 0.8952], ["O", "1a", 0.6548, 0.9749, 0.4516], ["O", "1a", 0.6765, 0.9967, 0.0911], ["O", "1a", 0.7055, 0.0195, 0.8024], ["O", "1a", 0.8684, 0.7141, 0.2156], ["O", "1a", 0.8852, 0.7145, 0.9168], ["O", "1a", 0.8978, 0.7432, 0.559]], "relaxed_in": "r²SCAN+U (U = 2.5 eV on Fe and 1.4 eV on Ti)", "starting_structure": "a calculated one from the Materials Project"}, "ground_state": {"method": "r²SCAN+U", "program": "dft", "energy_above_hull_meV_per_atom": 11, "band_gap_eV": 0.92, "magnetic_order": "ferrimagnetic"}, "notes_on_the_results": {"notes": ["Both edges belong to the minority spin."]}, "run_times": {"this_property": ["HSE06 single point with band energies (30 atoms, 36 k-points, bands at 7 k-points, spin-polarised): 5.5 min on 16 vCPUs (AMD EPYC)."]}}